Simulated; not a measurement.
{"film": "amorphous Ga–Zn oxide (Ga:Zn = 1:2)", "defect": "one added H", "method": "Plane-wave PAW DFT in VASP 6.6.1, with the potentials In_d, Ga_d_GW, Zn, O and H, at 450 eV, in a periodic amorphous cell of about 72 metal atoms, made self-consistent at the one k-point (¼, ¼, ¼). Each run begins with a rough one in PBEsol, which in a charged cell gives a BRMIX warning, as it starts from neutral atoms. Every run is a single point at a structure that r²SCAN relaxed in our DFT code, in a cell that a learned potential had quenched. A defect's structure is a minimum from a search about one site. It needn't be the lowest there, nor its charge the stable one. The cell has one defect for about 100 O, and a uniform background cancels any charge. Its O are matched to the perfect film's by the least movement, which also names any vacant site, and a distance from the defect is from the nearest of that site and its H. r²SCAN and LAK are meta-GGAs, and HSE06 is a screened hybrid. A quadrupole coupling, as NMR sees it, is C_Q = eQV_zz/h, where V_zz is the largest principal value in size of the electric field gradient at the nucleus, with the atoms at rest and no spin. η is that tensor's asymmetry, from 0 to 1, and near 1 the sign of C_Q means little. Q is 2.85783 for ²H, −25.58 for ¹⁷O, 772 for ¹¹⁵In, 107 for ⁷¹Ga and 122 for ⁶⁷Zn, in mb (Pyykkö, Mol. Phys. 116, 1328, 2018), the last good to 8%. The cores are frozen, so their polarisation is left out. The atoms described are any H, any hydroxyl's O, the nearest metal to any H on metal and, where electrons are trapped, the nearby metal or pair of metals whose spheres gain most s electrons in r²SCAN. Beside an H, those must also match the metals that hold the electrons in our DFT code. If that leaves no O or no metal, the most changed one is added, which is that within 4 Å whose 1s level the defect moves most, up or down. In, Ga and Zn count as bonded to O within 2.65, 2.35 and 2.5 Å, and to H within 2.45, 2.2 and 2.25, and H to O within 1.3.", "film's_making": "The film is modelled by 7 cubic, periodic and stoichiometric cells of 156 atoms, with no surface and no hydrogen of their own. A learned potential cooled each from a melt, at 30 K/ps from 1,900 to 700 K, at no pressure. Most compositions were cooled more slowly, but those like this one then tend to crystallise. 1 more of this film's cells was dropped for beginning to crystallise. r²SCAN relaxed the cells to zero pressure, though a cube keeps a shear stress of about 1 GPa, and aged them: it put a vacancy (neutral, and +2) or a proton at each O, or a hydride beside each metal atom, relaxed, undid that and relaxed again, and kept any form that was over 0.04 eV lower with no O–O or metal–metal bond. A wider search can still find lower ones. A sputtered or ALD film isn't made so, and its structure may differ.", "known_errors": "Against PySCF's r²SCAN with all electrons in 11 small molecules, the gradients at In, Ga and Zn were on average 10 to 12% too small with the usual potentials, and 2 to 4% with semicore ones, which free the next s and p shells. With either they were about 4% too small at O, and 3% too large at H. In four cells of amorphous InGaZnO₄, semicore potentials raised In's by 10%, Ga's by 9% and Zn's by 4%. No value here is corrected for that. In five defects' cells with the usual potentials, a cutoff of 600 eV or four k-points moved an element's in r²SCAN by under 1% on average. No larger cell was tried, and no second code has repeated a film.", "lab_check": "Against seven measured couplings of Zn, Ga and O in crystalline oxides and hydroxides, r²SCAN's median miss was 20%, which misses our bar of 15%, LAK's 20% and HSE06's 18%. r²SCAN's were 20 to 26% too small at three Ga, 43% at the one Zn, and up to 17% too large at three O. With semicore potentials, which we tried afterwards, its median miss was 18%. We found none at In or H, or in a film.", "series": "Quadrupole couplings: added H atoms in amorphous Ga–Zn oxide (Ga:Zn = 1:2)", "cell": {"name": "cell 6, site 126", "atoms_with_no_defect": "Ga24 Zn48 O84", "side_Å": 12.54, "film's_density_g/cm³": 5.14}, "charge": "+1", "hydrogen_is": "a hydroxyl", "atoms_within_4_Å_of_the_defect_or_described_below,_by_their_numbers_in_this_cell,_xyz_in_Å": "H 156: 0.00 0.00 0.00; O 126: 0.83 0.24 0.52; O 120: -1.30 -0.42 -0.75; Zn 62: -1.42 1.62 -0.71; Zn 59: 1.80 -1.55 0.63; Ga 13: 2.32 1.11 -0.29; O 137: -1.39 1.94 1.22; Zn 63: 0.26 1.46 2.34; O 154: 0.28 2.51 -1.26; Zn 30: -0.93 -1.13 -2.50; Ga 2: -2.81 -1.17 0.09; O 111: 2.00 -2.17 -1.19; O 101: 3.37 -0.22 0.56; O 112: 2.62 0.76 -2.08; Zn 39: 0.97 1.70 -2.85; O 109: -2.91 -0.85 1.87; Zn 25: -2.55 0.94 2.48; O 80: 0.08 0.21 -3.68; O 116: 1.88 0.73 3.14; O 133: 1.70 -2.64 2.16; O 150: -2.15 1.69 -2.76", "nuclei": [{"nucleus": "²H of atom 156", "is": "a hydroxyl's H", "neighbours_(and_how_many_O_each_metal_has)": "nearest O at 1.011 and 1.56 Å; its O has Ga at 1.90 Å (4 O), Zn at 2.04 Å (4 O), Zn at 2.26 Å (5 O)", "C_Q_MHz": {"r²SCAN": 0.166, "LAK": 0.162, "HSE06": 0.165}, "η": {"r²SCAN": 0.05, "LAK": 0.05, "HSE06": 0.05}}, {"nucleus": "¹⁷O of atom 126", "is": "a hydroxyl's O", "neighbours_(and_how_many_O_each_metal_has)": "Ga at 1.90 Å (4 O), Zn at 2.04 Å (4 O), Zn at 2.26 Å (5 O); H at 1.011 Å", "from_the_defect_Å": 1.01, "in_the_perfect_film": "Ga at 1.85 Å (4 O), Zn at 1.97 Å (4 O), Zn at 2.02 Å (4 O), Zn at 2.12 Å (5 O)", "moved_from_there_Å": 0.3, "in_the_perfect_film_in_r²SCAN": {"C_Q_MHz": 3.19, "η": 0.66}, "C_Q_MHz": {"r²SCAN": -4.13, "LAK": -4.25, "HSE06": -4.25}, "η": {"r²SCAN": 0.42, "LAK": 0.44, "HSE06": 0.4}}, {"nucleus": "⁶⁷Zn of atom 62", "is": "the most changed metal within 4 Å", "neighbours": "O at 1.96, 1.99, 2.04 and 2.17 Å; nearest metal Zn at 3.00 Å", "from_the_defect_Å": 2.27, "in_the_perfect_film": "O at 1.92, 1.93, 1.97 and 2.02 Å; nearest metal Zn at 2.93 Å", "moved_from_there_Å": 0.84, "in_the_perfect_film_in_r²SCAN": {"C_Q_MHz": 17.4, "η": 0.76}, "C_Q_MHz": {"r²SCAN": 23.3, "LAK": 23.8, "HSE06": 23.5}, "η": {"r²SCAN": 0.4, "LAK": 0.4, "HSE06": 0.43}}], "other_atoms_within_4_Å": {"columns": "the atom (and its neighbours), its distance from the defect in Å, C_Q in MHz in the perfect film in r²SCAN, the same here in r²SCAN, LAK and HSE06, and η here in r²SCAN", "rows": ["O 120 (GaZn2) 1.56 4.60 3.33 3.11 3.44 0.41", "Zn 59 (4 O) 2.46 27.2 26.3 26.8 26.8 0.78", "Ga 13 (4 O) 2.59 17.8 17.1 17.3 17.7 0.59", "O 137 (Zn4) 2.68 -1.55 -1.95 -1.86 -1.96 0.74", "Zn 63 (5 O) 2.77 -22.0 -24.3 -24.9 -25.2 0.18", "O 154 (GaZn2) 2.82 3.79 -3.08 -2.92 -3.24 0.97", "Zn 30 (4 O) 2.90 23.5 24.6 25.1 25.0 0.43", "Ga 2 (4 O) 3.04 -11.2 -11.9 -11.8 -12.4 0.81", "O 111 (GaZn2) 3.18 4.84 4.86 4.48 5.07 0.40", "O 101 (GaZn3) 3.42 -2.77 -2.87 -2.74 -2.97 0.74", "O 112 (GaZn3) 3.43 -3.68 -4.01 -3.85 -4.15 0.52", "Zn 39 (4 O) 3.45 22.1 21.1 21.6 21.5 0.37", "O 109 (GaZn2) 3.56 4.69 4.72 4.36 4.91 0.67", "Zn 25 (4 O, was 5 O) 3.68 15.4 15.4 15.8 15.7 0.71", "O 80 (Ga2Zn2) 3.69 1.64 1.45 1.41 1.45 0.47", "O 116 (Zn4) 3.73 -0.87 -1.20 -1.08 -1.27 0.74", "O 133 (Zn4) 3.81 3.86 3.81 3.60 3.90 0.27", "O 150 (GaZn3, was GaZn2) 3.88 3.65 -2.57 -2.45 -2.66 0.25"]}, "run_times": ["r²SCAN ground state, with core levels and field gradients, in VASP, 2 runs (156 to 157 atoms): 522 to 646 s each on 16 vCPUs (AMD EPYC).", "LAK ground state, with core levels and field gradients, in VASP (157 atoms): 556 s on 16 vCPUs (AMD EPYC).", "HSE06 ground state, with core levels and field gradients, in VASP (157 atoms): 2,819 s on 16 vCPUs (AMD EPYC)."]}